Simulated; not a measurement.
{"series": "XPS lines: Impurities in place of O at interface 1, in a stack of amorphous HfO₂ between TiN(001) electrodes with 5.2 more O per nm², by the element", "what_changes": "the element. The atom with the hole differs too, as each member says", "about": "These values are gathered from the members' own records, and the series may have further members that aren't given here. A pair of members is compared in the methods that have both. The methods disagree on it if two put it in opposite orders, each by more than any stated margin, and it's otherwise too close to tell if one is within that margin. Signs are counted likewise. A percentage is null where the mean size is within the margin. Agreement between methods doesn't show that they're right.", "quantities": [{"quantity": "the change that the defect makes in an atom's Hf 4f binding energy, in eV", "methods_and_checks": ["XPS binding energies by ΔSCF in VASP 6.6.1, with plane waves to 420 eV and PAW potentials, in the meta-GGA r²SCAN, the meta-GGA LAK and the GGA PBEsol, each self-consistent. A binding energy is the total energy with one core electron taken from one atom, less the ground state's, with the atoms held. The valence electrons relax about the hole. The hole is spherical and has no spin, and the other core electrons are frozen, so there are no multiplets, spin–orbit splittings, satellites or widths. The structures were relaxed beforehand in our DFT code's r²SCAN. The runs have the one k-point (¼, ¼, 0), 0.2 eV of Gaussian smearing and no spin. The electron goes to the Fermi level, so the cell stays neutral. The hole's periodic images are removed by this study's own model of a Gaussian charge between grounded plates, with the oxide's calculated optical permittivity. The metal's electrons screen the hole, partly on its own atom, whose gain is counted in the bands within about 1 eV of the Fermi level. Holes are made only in the metal and within about 5.5 Å of it, since in so small a cell a further one and its images can pull the oxide's conduction band down to the Fermi level. The defect has the lowest form that a search found near its site, from starts that were built by rule or proposed by learned potentials. It's named as it was built, and its bonds show what it became. Only a few of the added and near atoms have a hole. Most near ones were picked for a bond to an added atom or for the largest change of their potential in our DFT code, so they aren't typical. The Fermi level sets its charge. Its own images are removed by that model too, with the static permittivity and a charge that is fitted to the far atoms' levels. Each binding energy is calculated as a difference from the same line in a gas. A shift uses no measured value. Against measurements, this study's HSE06 values (r²SCAN's at metals) were off on average by 0.32 eV (28.4%) in 55 shifts of atoms at interfaces or defects (with the right sign in 50 of the 51 of 0.3 eV or more), 0.33 eV (12.1%) in 16 shifts between layers (with the right sign in 16 of the 16 of 0.3 eV or more) and 0.42 eV (42% of a typical shift of 1 eV) in 38 lines counted from another element's or from a metal's Fermi level. Our marks are 25% with nine right signs in ten for each of the first two groups, and 0.5 eV for the third. By those, the first misses. Without GeO₂'s values, whose miss led us to change Ge's PAW file, the first group was 0.29 eV (26.6%) off, and the first misses. 49 more measured values have no calculated one. A measured peak's assignment to a bonding is itself often inferred, and some were measured on another shell, as Ga's and Ge's 3d. As a test of the frozen core, HSE06's shifts between gas molecules were set against all-electron ΔSCF in PySCF: Hf 4f was, on average over 3 shifts, 0.29 eV (21%) too large. Each value is one atom's, in one small model, and atoms of one bonding differ by a few tenths of an eV in a glass. The core is frozen but for the hole."], "members": [{"member": "C in place of O (built at O287), in the electrode's outer plane at interface 1: Hf199, 3.4 Å from the defect's centre, with bonds to six O and one N", "note": "With the defect, N122 lies 1.5 Å from its own site in the clean stack; C302 lies 2.6 Å from the site of O287, on which it was put; 6 bonds beyond the defect's own atoms have formed or broken, so the changes include a rearrangement of the stack.", "r²SCAN": -0.09, "LAK": -0.1, "PBEsol": -0.08}, {"member": "Cl in place of O (built at O287), 2.3 Å into the amorphous HfO₂ from the electrode's outer plane at interface 1: Hf199, bonded to the added Cl, with bonds to seven O and one Cl", "note": "In r²SCAN and LAK the hole on Hf199 with the defect takes much of an electron from the metal, so its line is a well-screened state's, up to about 1 eV under the poorly screened one.", "r²SCAN": -0.05, "LAK": -0.05, "PBEsol": -0.05}, {"member": "F in place of O (built at O287), 1.9 Å into the amorphous HfO₂ from the electrode's outer plane at interface 1: Hf199, bonded to the added F, with bonds to seven O and one F", "note": "In r²SCAN and LAK the hole on Hf199 with the defect takes much of an electron from the metal, so its line is a well-screened state's, up to about 1 eV under the poorly screened one.", "r²SCAN": 0.08, "LAK": 0.06, "PBEsol": 0.08}, {"member": "H in place of O (built at O287), 2.6 Å into the amorphous HfO₂ from the electrode's outer plane at interface 1: Hf199, 2.8 Å from the defect's centre, with bonds to seven O", "note": "With the defect, H302 lies 2.8 Å from the site of O287, on which it was put. In r²SCAN, LAK and PBEsol the hole on Hf199 with the defect takes much of an electron from the metal, so its line is a well-screened state's, up to about 1 eV under the poorly screened one.", "r²SCAN": -0.1, "LAK": -0.1, "PBEsol": -0.09}, {"member": "N in place of O (built at O287), 2.1 Å into the amorphous HfO₂ from the electrode's outer plane at interface 1: Hf199, bonded to the added N, with bonds to seven O and one N", "r²SCAN": -0.06, "LAK": -0.08, "PBEsol": -0.06}], "agreement": {"margin": 0.1, "all methods": {"on_each_member's_sign": {"agree": 0, "disagree": 0, "too_close_to_tell": 5}, "on_each_pair's_order": {"agree": 4, "disagree": 0, "too_close_to_tell": 6}}, "LAK against r²SCAN": {"on_each_member's_sign": {"agree": 0, "disagree": 0, "too_close_to_tell": 5}, "on_each_pair's_order": {"agree": 4, "disagree": 0, "too_close_to_tell": 6}, "mean_difference": -0.01, "mean_absolute_difference_as_percent_of_the_mean_size": null, "mean_absolute_difference_in_changes_between_members_as_percent_of_their_mean_size": null}, "PBEsol against r²SCAN": {"on_each_member's_sign": {"agree": 0, "disagree": 0, "too_close_to_tell": 5}, "on_each_pair's_order": {"agree": 4, "disagree": 0, "too_close_to_tell": 6}, "mean_difference": 0.004, "mean_absolute_difference_as_percent_of_the_mean_size": null, "mean_absolute_difference_in_changes_between_members_as_percent_of_their_mean_size": null}}}, {"quantity": "the change that the defect makes in an atom's N 1s binding energy, in eV", "methods_and_checks": ["XPS binding energies by ΔSCF in VASP 6.6.1, with plane waves to 420 eV and PAW potentials, in the meta-GGA r²SCAN, the meta-GGA LAK and the GGA PBEsol, each self-consistent. A binding energy is the total energy with one core electron taken from one atom, less the ground state's, with the atoms held. The valence electrons relax about the hole. The hole is spherical and has no spin, and the other core electrons are frozen, so there are no multiplets, spin–orbit splittings, satellites or widths. The structures were relaxed beforehand in our DFT code's r²SCAN. The runs have the one k-point (¼, ¼, 0), 0.2 eV of Gaussian smearing and no spin. The electron goes to the Fermi level, so the cell stays neutral. The hole's periodic images are removed by this study's own model of a Gaussian charge between grounded plates, with the oxide's calculated optical permittivity. The metal's electrons screen the hole, partly on its own atom, whose gain is counted in the bands within about 1 eV of the Fermi level. Holes are made only in the metal and within about 5.5 Å of it, since in so small a cell a further one and its images can pull the oxide's conduction band down to the Fermi level. The defect has the lowest form that a search found near its site, from starts that were built by rule or proposed by learned potentials. It's named as it was built, and its bonds show what it became. Only a few of the added and near atoms have a hole. Most near ones were picked for a bond to an added atom or for the largest change of their potential in our DFT code, so they aren't typical. The Fermi level sets its charge. Its own images are removed by that model too, with the static permittivity and a charge that is fitted to the far atoms' levels. Each binding energy is calculated as a difference from the same line in a gas, and put on an absolute scale by the measured N 1s at 405.56 eV in NH₃ (as given in Huang, J. Chem. Theory Comput., 20, 7990, 2024). A shift uses no measured value. Against measurements, this study's HSE06 values (r²SCAN's at metals) were off on average by 0.32 eV (28.4%) in 55 shifts of atoms at interfaces or defects (with the right sign in 50 of the 51 of 0.3 eV or more), 0.33 eV (12.1%) in 16 shifts between layers (with the right sign in 16 of the 16 of 0.3 eV or more) and 0.42 eV (42% of a typical shift of 1 eV) in 38 lines counted from another element's or from a metal's Fermi level. Our marks are 25% with nine right signs in ten for each of the first two groups, and 0.5 eV for the third. By those, the first misses. Without GeO₂'s values, whose miss led us to change Ge's PAW file, the first group was 0.29 eV (26.6%) off, and the first misses. 49 more measured values have no calculated one. A measured peak's assignment to a bonding is itself often inferred, and some were measured on another shell, as Ga's and Ge's 3d. As a test of the frozen core, HSE06's shifts between gas molecules were set against all-electron ΔSCF in PySCF: N 1s was, on average over 5 shifts, 0.07 eV (2%) off. Each value is one atom's, in one small model, and atoms of one bonding differ by a few tenths of an eV in a glass. The core is frozen but for the hole."], "members": [{"member": "C in place of O (built at O287), in the electrode's outer plane at interface 1: N122, bonded to the added C, with bonds to two Ti, one C and one Hf", "note": "With the defect, N122 lies 1.5 Å from its own site in the clean stack; C302 lies 2.6 Å from the site of O287, on which it was put; 6 bonds beyond the defect's own atoms have formed or broken, so the changes include a rearrangement of the stack.", "r²SCAN": 0.52, "LAK": 0.55, "PBEsol": 0.48}, {"member": "Cl in place of O (built at O287), 2.3 Å into the amorphous HfO₂ from the electrode's outer plane at interface 1: N127, 3.2 Å from the defect's centre, with bonds to five Ti", "r²SCAN": 0.12, "LAK": 0.12, "PBEsol": 0.12}, {"member": "F in place of O (built at O287), 1.9 Å into the amorphous HfO₂ from the electrode's outer plane at interface 1: N127, 3.1 Å from the defect's centre, with bonds to five Ti", "r²SCAN": 0.12, "LAK": 0.12, "PBEsol": 0.12}], "agreement": {"margin": 0.1, "all methods": {"on_each_member's_sign": {"agree": 3, "disagree": 0}, "on_each_pair's_order": {"agree": 2, "disagree": 0, "too_close_to_tell": 1}}, "LAK against r²SCAN": {"on_each_member's_sign": {"agree": 3, "disagree": 0}, "on_each_pair's_order": {"agree": 2, "disagree": 0, "too_close_to_tell": 1}, "mean_difference": 0.01, "mean_absolute_difference_as_percent_of_the_mean_size": 3.9, "mean_absolute_difference_in_changes_between_members_as_percent_of_their_mean_size": 7.5}, "PBEsol against r²SCAN": {"on_each_member's_sign": {"agree": 3, "disagree": 0}, "on_each_pair's_order": {"agree": 2, "disagree": 0, "too_close_to_tell": 1}, "mean_difference": -0.0133, "mean_absolute_difference_as_percent_of_the_mean_size": 5.3, "mean_absolute_difference_in_changes_between_members_as_percent_of_their_mean_size": 10.0}}}, {"quantity": "the change that the defect makes in an atom's Ti 2p binding energy, in eV", "methods_and_checks": ["XPS binding energies by ΔSCF in VASP 6.6.1, with plane waves to 420 eV and PAW potentials, in the meta-GGA r²SCAN, the meta-GGA LAK and the GGA PBEsol, each self-consistent. A binding energy is the total energy with one core electron taken from one atom, less the ground state's, with the atoms held. The valence electrons relax about the hole. The hole is spherical and has no spin, and the other core electrons are frozen, so there are no multiplets, spin–orbit splittings, satellites or widths. The structures were relaxed beforehand in our DFT code's r²SCAN. The runs have the one k-point (¼, ¼, 0), 0.2 eV of Gaussian smearing and no spin. The electron goes to the Fermi level, so the cell stays neutral. The hole's periodic images are removed by this study's own model of a Gaussian charge between grounded plates, with the oxide's calculated optical permittivity. The metal's electrons screen the hole, partly on its own atom, whose gain is counted in the bands within about 1 eV of the Fermi level. Holes are made only in the metal and within about 5.5 Å of it, since in so small a cell a further one and its images can pull the oxide's conduction band down to the Fermi level. The defect has the lowest form that a search found near its site, from starts that were built by rule or proposed by learned potentials. It's named as it was built, and its bonds show what it became. Only a few of the added and near atoms have a hole. Most near ones were picked for a bond to an added atom or for the largest change of their potential in our DFT code, so they aren't typical. The Fermi level sets its charge. Its own images are removed by that model too, with the static permittivity and a charge that is fitted to the far atoms' levels. Each binding energy is calculated as a difference from the same line in a gas, and put on an absolute scale by the measured Ti 2p₃/₂ at 465.4 eV in TiCl₄ (as given in Kahk, Faraday Discuss., 236, 364, 2022). A shift uses no measured value. Against measurements, this study's HSE06 values (r²SCAN's at metals) were off on average by 0.32 eV (28.4%) in 55 shifts of atoms at interfaces or defects (with the right sign in 50 of the 51 of 0.3 eV or more), 0.33 eV (12.1%) in 16 shifts between layers (with the right sign in 16 of the 16 of 0.3 eV or more) and 0.42 eV (42% of a typical shift of 1 eV) in 38 lines counted from another element's or from a metal's Fermi level. Our marks are 25% with nine right signs in ten for each of the first two groups, and 0.5 eV for the third. By those, the first misses. Without GeO₂'s values, whose miss led us to change Ge's PAW file, the first group was 0.29 eV (26.6%) off, and the first misses. 49 more measured values have no calculated one. A measured peak's assignment to a bonding is itself often inferred, and some were measured on another shell, as Ga's and Ge's 3d. As a test of the frozen core, HSE06's shifts between gas molecules were set against all-electron ΔSCF in PySCF: Ti 2p was, in one shift, 0.29 eV (7%) too large. Each value is one atom's, in one small model, and atoms of one bonding differ by a few tenths of an eV in a glass. The core is frozen but for the hole."], "members": [{"member": "C in place of O (built at O287), in the electrode's outer plane at interface 1: Ti129, bonded to the added C, with bonds to five N and one C", "note": "With the defect, N122 lies 1.5 Å from its own site in the clean stack; C302 lies 2.6 Å from the site of O287, on which it was put; 6 bonds beyond the defect's own atoms have formed or broken, so the changes include a rearrangement of the stack.", "r²SCAN": -0.43, "LAK": -0.42, "PBEsol": -0.42}, {"member": "Cl in place of O (built at O287), 2.3 Å into the amorphous HfO₂ from the electrode's outer plane at interface 1: Ti129, bonded to the added Cl, with bonds to five N and one Cl", "r²SCAN": -0.37, "LAK": -0.37, "PBEsol": -0.35}, {"member": "F in place of O (built at O287), 1.9 Å into the amorphous HfO₂ from the electrode's outer plane at interface 1: Ti129, bonded to the added F, with bonds to five N and one F", "r²SCAN": 0.05, "LAK": 0.06, "PBEsol": 0.05}, {"member": "H in place of O (built at O287), 2.6 Å into the amorphous HfO₂ from the electrode's outer plane at interface 1: Ti129, 4.1 Å from the defect's centre, with bonds to five N", "note": "With the defect, H302 lies 2.8 Å from the site of O287, on which it was put.", "r²SCAN": -0.58, "LAK": -0.59, "PBEsol": -0.53}, {"member": "N in place of O (built at O287), 2.1 Å into the amorphous HfO₂ from the electrode's outer plane at interface 1: Ti129, bonded to the added N, with bonds to six N", "r²SCAN": -0.77, "LAK": -0.76, "PBEsol": -0.77}], "agreement": {"margin": 0.1, "all methods": {"on_each_member's_sign": {"agree": 4, "disagree": 0, "too_close_to_tell": 1}, "on_each_pair's_order": {"agree": 9, "disagree": 0, "too_close_to_tell": 1}}, "LAK against r²SCAN": {"on_each_member's_sign": {"agree": 4, "disagree": 0, "too_close_to_tell": 1}, "on_each_pair's_order": {"agree": 9, "disagree": 0, "too_close_to_tell": 1}, "mean_difference": 0.004, "mean_absolute_difference_as_percent_of_the_mean_size": 1.8, "mean_absolute_difference_in_changes_between_members_as_percent_of_their_mean_size": 2.7}, "PBEsol against r²SCAN": {"on_each_member's_sign": {"agree": 4, "disagree": 0, "too_close_to_tell": 1}, "on_each_pair's_order": {"agree": 9, "disagree": 0, "too_close_to_tell": 1}, "mean_difference": 0.016, "mean_absolute_difference_as_percent_of_the_mean_size": 3.6, "mean_absolute_difference_in_changes_between_members_as_percent_of_their_mean_size": 6.5}}}, {"quantity": "the change that the defect makes in an atom's O 1s binding energy, in eV", "methods_and_checks": ["XPS binding energies by ΔSCF in VASP 6.6.1, with plane waves to 420 eV and PAW potentials, in the meta-GGA r²SCAN, the meta-GGA LAK and the GGA PBEsol, each self-consistent. A binding energy is the total energy with one core electron taken from one atom, less the ground state's, with the atoms held. The valence electrons relax about the hole. The hole is spherical and has no spin, and the other core electrons are frozen, so there are no multiplets, spin–orbit splittings, satellites or widths. The structures were relaxed beforehand in our DFT code's r²SCAN. The runs have the one k-point (¼, ¼, 0), 0.2 eV of Gaussian smearing and no spin. The electron goes to the Fermi level, so the cell stays neutral. The hole's periodic images are removed by this study's own model of a Gaussian charge between grounded plates, with the oxide's calculated optical permittivity. The metal's electrons screen the hole, partly on its own atom, whose gain is counted in the bands within about 1 eV of the Fermi level. Holes are made only in the metal and within about 5.5 Å of it, since in so small a cell a further one and its images can pull the oxide's conduction band down to the Fermi level. The defect has the lowest form that a search found near its site, from starts that were built by rule or proposed by learned potentials. It's named as it was built, and its bonds show what it became. Only a few of the added and near atoms have a hole. Most near ones were picked for a bond to an added atom or for the largest change of their potential in our DFT code, so they aren't typical. The Fermi level sets its charge. Its own images are removed by that model too, with the static permittivity and a charge that is fitted to the far atoms' levels. Each binding energy is calculated as a difference from the same line in a gas, and put on an absolute scale by the measured O 1s at 539.9 eV in H₂O (as given in Huang, J. Chem. Theory Comput., 20, 7990, 2024). A shift uses no measured value. Against measurements, this study's HSE06 values (r²SCAN's at metals) were off on average by 0.32 eV (28.4%) in 55 shifts of atoms at interfaces or defects (with the right sign in 50 of the 51 of 0.3 eV or more), 0.33 eV (12.1%) in 16 shifts between layers (with the right sign in 16 of the 16 of 0.3 eV or more) and 0.42 eV (42% of a typical shift of 1 eV) in 38 lines counted from another element's or from a metal's Fermi level. Our marks are 25% with nine right signs in ten for each of the first two groups, and 0.5 eV for the third. By those, the first misses. Without GeO₂'s values, whose miss led us to change Ge's PAW file, the first group was 0.29 eV (26.6%) off, and the first misses. 49 more measured values have no calculated one. A measured peak's assignment to a bonding is itself often inferred, and some were measured on another shell, as Ga's and Ge's 3d. Of the shifts in the first two groups, O's 12 were 0.50 eV (32.1%) off. As a test of the frozen core, HSE06's shifts between gas molecules were set against all-electron ΔSCF in PySCF: O 1s was, on average over 15 shifts, 0.02 eV (1%) off. Each value is one atom's, in one small model, and atoms of one bonding differ by a few tenths of an eV in a glass. The core is frozen but for the hole."], "members": [{"member": "H in place of O (built at O287), 2.6 Å into the amorphous HfO₂ from the electrode's outer plane at interface 1: O188, bonded to the added H, with bonds to two Hf, one H and one Ti", "note": "With the defect, H302 lies 2.8 Å from the site of O287, on which it was put.", "r²SCAN": 2.2, "LAK": 2.36, "PBEsol": 2.0}, {"member": "N in place of O (built at O287), 2.1 Å into the amorphous HfO₂ from the electrode's outer plane at interface 1: O145, 3.4 Å from the defect's centre, with bonds to four Hf", "r²SCAN": -0.14, "LAK": -0.16, "PBEsol": -0.13}], "agreement": {"margin": 0.1, "all methods": {"on_each_member's_sign": {"agree": 2, "disagree": 0}, "on_each_pair's_order": {"agree": 1, "disagree": 0}}, "LAK against r²SCAN": {"on_each_member's_sign": {"agree": 2, "disagree": 0}, "on_each_pair's_order": {"agree": 1, "disagree": 0}, "mean_difference": 0.07, "mean_absolute_difference_as_percent_of_the_mean_size": 7.7, "mean_absolute_difference_in_changes_between_members_as_percent_of_their_mean_size": 7.7}, "PBEsol against r²SCAN": {"on_each_member's_sign": {"agree": 2, "disagree": 0}, "on_each_pair's_order": {"agree": 1, "disagree": 0}, "mean_difference": -0.095, "mean_absolute_difference_as_percent_of_the_mean_size": 9.0, "mean_absolute_difference_in_changes_between_members_as_percent_of_their_mean_size": 9.0}}}]}